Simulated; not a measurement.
{"formula": "Ba2AlTe4", "space_group": "P2_1/m", "property": "electric field gradients and quadrupole couplings", "method": {"name": "r²SCAN+rVV10", "program": "dft", "known_error": "In our tests on 74 crystals, 83 quadrupole couplings of various elements lay typically 10% from the measured ones, and within 25% four times in five, though small ones can be far off."}, "notes": ["The gradients are for atoms at rest. Vzz is the tensor's principal value of largest size. A coupling is the size of eQVzz/h, for the isotope's tabulated quadrupole moment Q (Stone, IAEA, INDC(NDS)-0833, 2021). A site's number counts its element's sites in the structure's order.", "Spin–orbit coupling is left out, which can move the gradients at and beside Te. In our tests it moved some heavy elements' by next to nothing, and Bi's in Bi₂Se₃ by over half."], "structure": {"cell": {"a": 8.034, "b": 6.759, "c": 9.853, "beta": 107.74}, "sites": [["Ba", "2e", 0.219, 0.25, 0.4274], ["Ba", "2e", 0.2627, 0.25, 0.9439], ["Al", "2e", 0.7522, 0.25, 0.8092], ["Te", "2e", 0.8994, 0.25, 0.0804], ["Te", "2e", 0.9233, 0.25, 0.6253], ["Te", "4f", 0.4914, 0.5085, 0.7346]], "relaxed_in": "r²SCAN+rVV10", "starting_structure": "a calculated one from the Alexandria database"}, "values": {"sites": {"Ba1": {"Vzz_1e21_V_per_m2": -4.01, "asymmetry": 0.47, "isotope": "137Ba", "quadrupole_coupling_size_MHz": 22.9, "highest_NQR_line_MHz": 11.9}, "Ba2": {"Vzz_1e21_V_per_m2": 1.84, "asymmetry": 0.57, "isotope": "137Ba", "quadrupole_coupling_size_MHz": 10.5, "highest_NQR_line_MHz": 5.54}, "Al": {"Vzz_1e21_V_per_m2": 1.93, "asymmetry": 0.36, "Vzz_axis": "along b", "isotope": "27Al", "quadrupole_coupling_size_MHz": 6.84, "highest_NQR_line_MHz": 2.0}, "Te1": {"Vzz_1e21_V_per_m2": 28.4, "asymmetry": 0.04}, "Te2": {"Vzz_1e21_V_per_m2": 27.9, "asymmetry": 0.27}, "Te3": {"Vzz_1e21_V_per_m2": 43.2, "asymmetry": 0.61}}}, "ground_state": {"method": "r²SCAN+rVV10", "program": "dft", "energy_above_hull_meV_per_atom": 17, "magnetic_order": "none"}, "notes_on_the_results": {"notes": ["By Löwdin's projections, Al's p orbital along the axis of Vzz holds 0.60 electrons, and the two across it 0.65 each on average. These counts move charge from anions to cations, so they compare only between sites with like neighbours, and to about 0.03 electron. In our tests an imbalance of under 0.2 electron followed the gradient poorly.", "At Ba1, Ba2, Te1, Te2 and Te3, a coarser mesh of k-points may change the gradient by up to a quarter, or by 0.04 × 10²¹ V/m² where it is small."]}, "run_times": {"this_property": ["r²SCAN+rVV10 single point with electric field gradients, 2 runs (14 atoms): 24 s (180 k-points) and 36 s (360 k-points) on 16 vCPUs (AMD EPYC).", "r²SCAN+rVV10 single point (14 atoms, 180 k-points): 34 s on 16 vCPUs (AMD EPYC).", "Together these used 25 vCPU-minutes."]}}